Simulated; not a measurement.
{"formula": "SrZr3N4", "space_group": "P6_3/mmc", "property": "Bader charges", "method": {"name": "r²SCAN, with Bader's analysis of the density", "program": "our DFT code", "known_error": "In our tests on over 100 crystals, our DFT code's and VASP's mean charges of an element differed by 0.01 e in the median, and by about 0.3 e at most, in perchlorates, where our DFT code's match a calculation with all the electrons."}, "notes": ["Sites are numbered by element in the order of the structure's list, and are given only where an element's atoms differ by 0.05 e or more.", "A Bader charge is not an oxidation state: in a salt it's usually smaller, and in an alloy it also counts how the atoms share the space.", "Our own script averages the atoms' charges, and gives any maximum of the density on a bond between two like atoms of a non-metal or metalloid to those atoms.", "Electrons between the atoms, as in an electride, count as an atom's unless the density has a maximum there."], "values": {"mean_charges_e": {"Sr": 1.34, "Zr": 2.11, "N": -1.92}, "charges_of_unlike_sites_e": {"Zr1": 1.98, "Zr2": 2.17, "N1": -1.87, "N2": -1.96}, "mean_basin_volumes_Å3": {"Sr": 15.9, "Zr": 11.4, "N": 13.8}}, "structure": {"cell": {"a": 3.293, "c": 22.457}, "sites": [["Sr", "2c", "1/3", "2/3", 0.25], ["Zr", "2a", 0, 0, 0], ["Zr", "4f", "1/3", "2/3", 0.6184], ["N", "4e", 0, 0, 0.1702], ["N", "4f", "1/3", "2/3", 0.0589]], "relaxed_in": "r²SCAN", "starting_structure": "a calculated one from the Alexandria database"}, "ground_state": {"method": "r²SCAN", "program": "our DFT code", "energy_above_hull_meV_per_atom": 7, "magnetic_order": "none"}, "run_times": {"this_property": ["Our DFT code, r²SCAN single point with Bader charges (16 atoms, 675 k-points): 40 s on 4 vCPUs (Intel Xeon)."]}}